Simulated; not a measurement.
{"formula": "Ba8SrB6N12", "space_group": "Pm-3m", "property": "effective masses", "method": {"name": "r²SCAN without spin–orbit coupling or phonons, as the bare bands' conductivity masses, averaged over each edge's carriers at 300 K", "program": "The DFT code and BoltzTraP2 26.3.1", "known_error": "In our tests against HSE06 with spin–orbit coupling, r²SCAN's mean masses were 8% off for the electrons of 12 semiconductors and 13% off for the holes of nine, which were mostly too light."}, "notes": ["The distance to the next band is the least at one k-point, among the states within 0.1 eV of the edge.", "The calculated cell is nearly 2 copies of a smaller one. That folds the bands, so the next band can be the same one, brought from another wavevector.", "The remaining notes are on the crystal's structure and ground state.", "The gap in r²SCAN is typically 20 to 30% too narrow, by our tests."], "structure": {"cell": {"a": 7.973}, "sites": [["Ba", "8g", 0.2619, 0.2619, 0.2619], ["Sr", "1a", 0, 0, 0], ["B", "3c", 0, 0.5, 0.5], ["B", "3d", 0.5, 0, 0], ["N", "6e", 0.3306, 0, 0], ["N", "6f", 0.1681, 0.5, 0.5]], "relaxed_in": "r²SCAN", "starting_structure": "a calculated one from the Materials Project"}, "values": {"electron_mass_mₑ": 0.48, "electron_density_of_states_mass_mₑ": 0.48, "effective_density_of_conduction_states_at_300_K_per_cm3": 8.4e+18, "distance_to_the_next_conduction_band_eV": 0.01, "hole_mass_mₑ": 1.2, "hole_density_of_states_mass_mₑ": 4.1, "effective_density_of_valence_states_at_300_K_per_cm3": 2.1e+20, "distance_to_the_next_valence_band_eV": 0.0}, "ground_state": {"method": "r²SCAN", "program": "dft", "energy_above_hull_meV_per_atom": 0, "magnetic_order": "none"}, "notes_on_the_results": {"notes": ["Three bands meet at the valence top."]}, "run_times": {"this_property": ["r²SCAN single point with band energies (27 atoms, 3×3×3 k-mesh, bands at 10 k-points): 19 s on 4 vCPUs (AMD EPYC).", "r²SCAN single point with band energies, 5 runs (27 atoms, 3×3×3 k-mesh): from 17 s (bands at 70 k-points) to 35 s (bands at 320 k-points) on 16 vCPUs (AMD EPYC), summing to 2.0 min.", "BoltzTraP2, band interpolation and Boltzmann transport (27 atoms, 15 bands, 287 irreducible k-points): 9 s on 4 vCPUs (AMD EPYC).", "Together these used 34 vCPU-minutes."]}}